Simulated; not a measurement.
{"formula": "MgPd6Sb2", "space_group": "C2/m", "property": "Mössbauer parameters", "of": {"nucleus": "121Sb"}, "method": {"name": "r²SCAN", "program": "dft", "known_error": "In our tests its isomer shifts missed 16 measured ones by 0.5 mm/s on average, and its quadrupole couplings missed 83 measured ones of various elements, three of them Sb's, by 10% in the median."}, "notes": ["The parameters are for atoms at rest. Velocities are for the γ ray of 37.13 keV. The coupling is eQVzz, for the ground level's tabulated quadrupole moment Q of −543 mb (Stone, IAEA, INDC(NDS)-0833, 2021).", "The isomer shift is against InSb, from the density at the nucleus by a straight line that is fitted to the measured shifts of 16 sites. In our tests that line put InSb itself at +0.47 mm/s, and not at zero. How well it ranks similar crystals hasn't been tested.", "Spin–orbit coupling is left out, which can move the gradients at and beside Sb. In our tests it moved some heavy elements' by next to nothing, and Bi's in Bi₂Se₃ by over half."], "structure": {"cell": {"a": 8.762, "b": 4.243, "c": 8.288, "beta": 106.08}, "sites": [["Mg", "2a", 0, 0, 0], ["Pd", "4i", 0.0025, 0, 0.3211], ["Pd", "4i", 0.3364, 0, 0.4345], ["Pd", "4i", 0.3534, 0, 0.0869], ["Sb", "4i", 0.3135, 0, 0.75]], "relaxed_in": "r²SCAN", "starting_structure": "a calculated one from the Alexandria database"}, "values": {"sites": {"Sb": {"isomer_shift_mm_per_s": 1.68, "quadrupole_coupling_mm_per_s": 2.05, "Vzz_1e21_V_per_m2": -4.68, "asymmetry": 0.59, "Vzz_axis": "at 61° to its shortest bond (to Pd)"}}}, "ground_state": {"method": "r²SCAN", "program": "dft", "energy_above_hull_meV_per_atom": 46, "magnetic_order": "none"}, "notes_on_the_results": {"notes": ["By Löwdin's projections, Sb's valence shell holds 1.57 s and 3.49 p electrons, of which the p orbital along the axis of Vzz holds 1.19 electrons, and the two across it 1.15 each on average. These counts move charge from anions to cations, so they compare only between sites with like neighbours, and to about 0.03 electron. In our tests an imbalance of under 0.2 electron followed the gradient poorly. In a few test crystals an s electron was worth about −19 mm/s of shift, and a p electron +1."]}, "run_times": {"this_property": ["r²SCAN single point with electric field gradients, 2 runs (9 atoms): 23 s (1,512 k-points) and 33 s (2,800 k-points) on 16 vCPUs (AMD EPYC).", "r²SCAN single point (9 atoms, 576 k-points): 15 s on 16 vCPUs (AMD EPYC).", "Together these used 19 vCPU-minutes."]}}